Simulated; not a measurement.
{"formula": "Sr2Sn3Ge", "space_group": "Pmm2", "property": "orbital make-up of the electronic states", "method": {"name": "r²SCAN, with Löwdin's projections of the states", "program": "our DFT code", "known_error": "In our tests on 61 crystals, our DFT code and VASP agreed within 0.05 eV on a centre and 1 point on a share nine times in ten, but another choice of orbitals often changes a share by 10 to 60% of itself, and typically moves a centre by 0.1 eV, or by 0.3 for an early metal's d and 0.7 for a metal's p."}, "notes": ["Our DFT code projects the states on free atoms' orbitals, made orthogonal by Löwdin's method, and our own script averages over energy, so counts and shares are approximate.", "A shell's centre is the mean energy of the middle 80% of its filled states, over all its element's atoms, and its marks are the means around their 10% and 90% points. Its count includes its share of the bonds, so a formally empty shell has one too.", "Energies are from the Fermi level, and states are counted down to −17 eV. A shell may have gaps between its marks, so its centre is a mean and needn't be a level. Weight in a distant band can pull a mark far out, and the centre too.", "Densities of states are of both spins, and are converged to about 5%, except beside narrow peaks and in dips. Those at the Fermi level are averaged over about 0.1 eV, so beside a steep edge they take in its tail.", "The rest of the states lies in shells that aren't named, such as most elements' outer s, or in no orbital, as between the atoms. Most metals' empty p shells aren't projected on, so their neighbours' counts and shares take in part of that weight.", "The empty d shell of Sr is projected on for the shares, and not for the counts.", "The d shell of Sr is wide enough to take in part of the neighbours' states, so its weight at the Fermi level can be too high.", "These states are calculated without spin–orbit coupling, which would split Sn 5p."], "values": {"filled_shells": {"Sn 5s": {"electrons_per_atom": 1.5, "centre_eV": -7.25, "lower_mark_eV": -9.7, "upper_mark_eV": -2.3}, "Sn 5p": {"electrons_per_atom": 3.0, "centre_eV": -2.49, "lower_mark_eV": -6.8, "upper_mark_eV": -0.7}, "Ge 4s": {"electrons_per_atom": 1.6, "centre_eV": -8.35, "lower_mark_eV": -10.2, "upper_mark_eV": -2.7}, "Ge 4p": {"electrons_per_atom": 3.2, "centre_eV": -2.63, "lower_mark_eV": -6.7, "upper_mark_eV": -0.7}}, "states_at_the_fermi_level_per_eV_per_atom": 0.33, "mean_states_per_eV_per_atom_in_ranges_from_the_fermi_level": {"−1.5 to 0 eV": 0.58, "−0.3 to 0 eV": 0.34, "0 to 0.3 eV": 0.33, "0 to 1.5 eV": 0.44}, "shares_at_the_fermi_level_percent": {"Sn 5p": 43, "Sr 4d": 25, "Ge 4p": 14, "Sn 5s": 10, "Ge 4s": 4, "the rest": 5}, "states_at_the_fermi_level_per_eV_per_atom_of_its_element": {"Sr 4d": 0.24, "Sn 5s": 0.065, "Sn 5p": 0.28, "Ge 4s": 0.079, "Ge 4p": 0.27}}, "structure": {"cell": {"a": 4.43, "b": 4.637, "c": 9.209}, "sites": [["Sr", "1a", 0, 0, 0], ["Sr", "1c", 0.5, 0, 0.4724], ["Sn", "1b", 0, 0.5, 0.3081], ["Sn", "1b", 0, 0.5, 0.6396], ["Sn", "1d", 0.5, 0.5, 0.8318], ["Ge", "1d", 0.5, 0.5, 0.1358]], "relaxed_in": "r²SCAN", "starting_structure": "a calculated one from the Alexandria database"}, "ground_state": {"method": "r²SCAN", "program": "our DFT code", "energy_above_hull_meV_per_atom": 113, "magnetic_order": "none"}, "notes_on_the_results": {"notes": ["Within 1.5 eV of the Fermi level the density of states, per eV and atom and averaged over about 0.1 eV, is highest (0.92) at −1.10 eV. It stays above half of that from −1.68 to −0.58 eV, which reaches beyond those 1.5 eV. Within 1.5 eV of the Fermi level it is lowest (0.33) at the Fermi level."]}, "run_times": {"this_property": ["Our DFT code, r²SCAN single point with density of states, 2 runs (6 atoms, 256 k-points, 1,470-point k-mesh for the density of states): 34 to 61 s each on 16 vCPUs (Intel Xeon).", "Of these, the runs added for the analysis of the shells (methods run: r²SCAN) used 16 vCPU-minutes.", "Of these, the runs added for the analysis of the Fermi level (methods run: r²SCAN) used 9.1 vCPU-minutes.", "A calculation may also rest on runs that weren't added for it."]}}